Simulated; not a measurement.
{"formula": "Hg4CdTe5", "space_group": "P3m1", "property": "band gap", "method": {"name": "HSE06, without phonons or spin–orbit coupling, but for the values that name the coupling", "program": "dft"}, "notes": ["The change that spin–orbit coupling makes to the gap is from HSE06 made self-consistent with it.", "In our tests on 16 gaps under 4 eV, HSE06 with the coupling was 0.2 eV narrower than measured on average, and it can be 1 eV narrower in an ionic crystal."], "caution": "Some of these results are doubtful; see the notes after them.", "structure": {"cell": {"a": 4.606, "c": 37.833}, "sites": [["Hg", "1a", 0, 0, 0], ["Hg", "1a", 0, 0, 0.1999], ["Hg", "1a", 0, 0, 0.3996], ["Hg", "1a", 0, 0, 0.5996], ["Hg", "1a", 0, 0, 0.7998], ["Hg", "1b", "1/3", "2/3", 0.4995], ["Hg", "1b", "1/3", "2/3", 0.6997], ["Hg", "1b", "1/3", "2/3", 0.8999], ["Cd", "1b", "1/3", "2/3", 0.0997], ["Cd", "1b", "1/3", "2/3", 0.2994], ["Te", "1a", 0, 0, 0.0749], ["Te", "1a", 0, 0, 0.2747], ["Te", "1a", 0, 0, 0.4744], ["Te", "1a", 0, 0, 0.6745], ["Te", "1a", 0, 0, 0.8746], ["Te", "1b", "1/3", "2/3", 0.1745], ["Te", "1b", "1/3", "2/3", 0.3743], ["Te", "1b", "1/3", "2/3", 0.5744], ["Te", "1b", "1/3", "2/3", 0.7745], ["Te", "1b", "1/3", "2/3", 0.9747]], "relaxed_in": "r²SCAN+rVV10", "starting_structure": "a calculated one from the Alexandria database"}, "values": {"band_gap_eV": 0.18, "gap_type": "direct", "valence_top_at": "Γ", "conduction_bottom_at": "Γ", "least_direct_gap_eV": 0.18, "band_gap_with_spin_orbit_eV": 0.0}, "measured": ["Measured on CdHg4Te5 (alloy, F-43m): band gap 0.15 eV (295 K, standard empirical value).", "Measured on Hg0.8Cd0.2Te (alloy, F-43m): band gap 0.16 eV (298 K, optical absorption)."], "ground_state": {"method": "r²SCAN+rVV10", "program": "dft", "energy_above_hull_meV_per_atom": 8, "band_gap_eV": 0.0, "band_gap_with_spin_orbit_eV": 0.0, "magnetic_order": "none"}, "notes_on_the_results": {"notes": ["With the coupling, any gap is under 0.05 eV.", "The remaining notes are on the crystal's structure and ground state.", "The ground state's bands, in r²SCAN+rVV10, touch or overlap only slightly, and that functional can close a real gap."], "on_the_method": {"known_error": "In our tests on 27 semiconductors to which it gave under 1 eV, HSE06 missed the measured gap by 0.2 eV on average."}}, "run_times": {"this_property": ["HSE06 single point with band energies, 5 runs (20 atoms): from 40 s (16 k-points, bands at 1 k-point) to 2.2 min (36 k-points, bands at 4 k-points) on 32 vCPUs (AMD EPYC), summing to 7.4 min.", "HSE06+SOC single point with band energies (20 atoms, 16 k-points, bands at 1 k-point): 93 min on 8 vCPUs (AMD EPYC).", "Together these used 16 vCPU-hours."]}}